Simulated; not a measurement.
{"formula": "C4H14Br4N2Pb", "space_group": "P-1", "property": "band gap under pressure", "method": {"name": "r²SCAN+rVV10, from cells of slightly less and more volume with the shape and atoms relaxed, at 0 K", "program": "dft", "known_error": "In our tests of r²SCAN on nine mostly stiff crystals without moments, the gap's dE/d ln V was on average 1.0 eV from the measured one and its dE/dP 7 meV per GPa, though a soft crystal's error per GPa can be many times that."}, "notes": ["Its molecules, chains or layers are only weakly bound to one another, so the modulus, and any slope per GPa, is rough.", "The slopes leave out spin–orbit coupling, which can change them.", "The remaining notes are on the crystal's structure and ground state.", "Without spin–orbit coupling, the gap in r²SCAN+rVV10 of a halide of Tl or Pb is typically about 10% too narrow.", "With spin–orbit coupling a gap in r²SCAN+rVV10 is usually too narrow, so it needn't be nearer the real one than the gap without."], "values": {"gap_slope_with_pressure_meV_per_GPa": -109, "gap_slope_with_log_volume_eV": 2.03, "least_direct_gap_slope_with_log_volume_eV": 2.03, "hydrostatic_bulk_modulus_GPa": 18.7}, "structure": {"cell": {"a": 7.983, "b": 8.365, "c": 10.508, "alpha": 78.48, "beta": 70.29, "gamma": 89.08}, "sites": [["N", "2i", 0.0865, 0.4929, 0.7442], ["N", "2i", 0.3509, 0.9966, 0.2641], ["H", "2i", 0.0285, 0.4693, 0.2754], ["H", "2i", 0.0743, 0.3673, 0.7712], ["H", "2i", 0.0918, 0.5397, 0.8263], ["H", "2i", 0.1325, 0.734, 0.5108], ["H", "2i", 0.2127, 0.8001, 0.6296], ["H", "2i", 0.2217, 0.947, 0.2948], ["H", "2i", 0.2583, 0.4647, 0.551], ["H", "2i", 0.3443, 0.1209, 0.2342], ["H", "2i", 0.3631, 0.5318, 0.6574], ["H", "2i", 0.3624, 0.034, 0.4509], ["H", "2i", 0.4268, 0.9515, 0.1797], ["H", "2i", 0.4495, 0.7097, 0.3589], ["H", "2i", 0.4291, -0.0092, 0.6744], ["H", "2i", 0.4734, 0.2394, 0.5163], ["Pb", "1a", 0, 0, 0], ["Pb", "1e", 0.5, 0.5, 0], ["C", "2i", 0.2419, 0.7231, 0.5525], ["C", "2i", 0.2495, 0.5471, 0.6211], ["C", "2i", 0.4202, 0.7817, 0.4395], ["C", "2i", 0.4324, 0.9623, 0.3748], ["Br", "2i", 0.0635, 0.1137, 0.6966], ["Br", "2i", 0.2138, 0.7077, 0.9406], ["Br", "2i", 0.2925, 0.3885, 0.3002], ["Br", "2i", 0.3343, 0.206, 0.9478]], "relaxed_in": "r²SCAN+rVV10", "starting_structure": "a measured one from the Crystallography Open Database"}, "ground_state": {"method": "r²SCAN+rVV10", "program": "dft", "energy_above_hull_meV_per_atom": 49, "band_gap_eV": 2.88, "band_gap_with_spin_orbit_eV": 2.08, "magnetic_order": "none"}, "notes_on_the_results": {"notes": ["With 2% less and more volume (steps of 0.02 in ln V), and the shape and atoms relaxed, the pressure changes by +0.39 and −0.35 GPa, which is a bulk modulus of 18.7 GPa. Each 1% of volume changes a by 0.24%, b by 0.20% and c by 0.50%, and the angles too.", "The r²SCAN+rVV10 gap changes by −44 meV when squeezed and by +37 meV when stretched, so dE/d ln V is 2.03 eV and dE/dP is −108.5 meV per GPa.", "The gap stays direct, so the least direct gap has nearly the same slope."]}, "run_times": {"this_property": ["r²SCAN+rVV10 relaxation in a fixed cell, 11 runs (50 atoms, 72 k-points): from 19 s (1 step) to 67 s (7 steps) on 16 vCPUs (AMD EPYC), summing to 8.6 min.", "r²SCAN+rVV10 single point with band energies, 3 runs (50 atoms, 18 k-points): from 13 s (bands at 36 k-points) to 21 s (bands at 61 k-points) on 16 vCPUs (AMD EPYC), summing to 51 s.", "Together these used 2.5 vCPU-hours."]}}